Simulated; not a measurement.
{"formula": "MgHfAuZn", "space_group": "F-43m", "property": "Bader charges", "method": {"name": "r²SCAN, with Bader's analysis of the density", "program": "our DFT code", "known_error": "In our tests on over 100 crystals, our DFT code's and VASP's mean charges of an element differed by 0.01 e in the median, and by about 0.3 e at most, in perchlorates, where our DFT code's match a calculation with all the electrons."}, "notes": ["A Bader charge is not an oxidation state: in a salt it's usually smaller, and in an alloy it also counts how the atoms share the space.", "Our own script averages the atoms' charges, and gives any maximum of the density on a bond between two like atoms of a non-metal or metalloid to those atoms.", "Electrons between the atoms, as in an electride, count as an atom's unless the density has a maximum there.", "The values leave out spin–orbit coupling."], "values": {"mean_charges_e": {"Mg": 1.59, "Hf": 1.52, "Au": -2.22, "Zn": -0.9}, "mean_basin_volumes_Å3": {"Mg": 5.7, "Hf": 15.2, "Au": 29.7, "Zn": 20.4}}, "structure": {"cell": {"a": 6.573}, "sites": [["Mg", "4a", 0, 0, 0], ["Hf", "4b", 0.5, 0.5, 0.5], ["Au", "4c", 0.25, 0.25, 0.25], ["Zn", "4d", 0.75, 0.75, 0.75]], "relaxed_in": "r²SCAN", "starting_structure": "a calculated one from the Alexandria database"}, "ground_state": {"method": "r²SCAN", "program": "our DFT code", "energy_above_hull_meV_per_atom": 44, "magnetic_order": "none"}, "run_times": {"this_property": ["Our DFT code, r²SCAN single point with Bader charges (4 atoms, 14×14×14 k-mesh): 17 s on 4 vCPUs (AMD EPYC)."]}}